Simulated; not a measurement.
{"formula": "Ag2SiF6", "space_group": "C2/m", "property": "lattice thermal conductivity", "of": {"temperature_K": 600}, "method": {"name": "the phonons' Boltzmann equation by relaxation times, with three-phonon and isotope scattering, and wave-like tunnelling between branches, on forces from r²SCAN", "program": "The DFT code and phono3py 4.13, with our own scripts for the force constants", "known_error": "In our tests near 300 K, some in PBEsol, crystals that were too anharmonic for this method or had imaginary modes came out at 0.3 to 4 times the measured value."}, "notes": ["The crystal is taken as perfectly ordered, and any mixing of its elements on one kind of site, as in a solid solution, would usually lower the conductivity, and greatly if their masses differ widely.", "An element's sites are numbered in the order in which the structure lists them.", "Wavevectors q are in the reciprocal axes of the conventional cell.", "The remaining notes are on the crystal's structure and ground state.", "r²SCAN puts Cu's and Ag's filled d levels too high, so such a compound's gap is typically 1 to 2 eV too narrow, and can close."], "caution": "Some of these results are doubtful; see the notes after them.", "values": {"conductivity_W_per_m_K": null}, "structure": {"cell": {"a": 9.436, "b": 5.349, "c": 5.893, "beta": 128.36}, "sites": [["Ag", "4i", 0.2221, 0, 0.7163], ["Si", "2a", 0, 0, 0], ["F", "4i", 0.219, 0, 0.3041], ["F", "8j", 0.048, 0.2238, 0.853]], "relaxed_in": "r²SCAN", "starting_structure": "a calculated one from the Open Quantum Materials Database"}, "ground_state": {"method": "r²SCAN", "program": "dft", "energy_above_hull_meV_per_atom": 0, "magnetic_order": "none"}, "notes_on_the_results": {"notes": ["The conductivity isn't settled, since the fitted force constants give imaginary phonons, among them a long sound wave of 2i cm⁻¹ at q = (0, 1/11, 0) (in the Brillouin zone of C2/m), moving the atoms mostly along c, with 60% of its kinetic energy on Ag and 32% on F (21% on F2 and 11% on F1), which may be the fit's error or a real instability.", "With the imaginary modes simply left out, phono3py gives 0.58 W/(m K) at 600 K, as a mean over directions, with principal values from 0.51 to 0.65. That is by relaxation times and tunnelling, and without four-phonon scattering. It may be far off, and counts as no value. In our test in DFT, five real crystals with modes of up to 110i cm⁻¹ came out at 0.3 to 1.9 times their measured conductivities.", "A separate calculation of its harmonic spectrum, by frozen waves, found no imaginary mode at its own wavevectors.", "The remaining notes are on the crystal's structure and ground state.", "The crystal's relaxation began in space group P2_1/c with 18 atoms in the primitive cell, and ended within 0.03 Å of the higher symmetry of space group C2/m."]}, "run_times": {"this_property": ["Drawing of randomly displaced supercells: 1 s on 4 vCPUs (Intel Xeon).", "r²SCAN single point, 160 runs: from 8 s (27 atoms, 12 k-points) to 42 s (45 atoms, 9 k-points) on 4 vCPUs (Intel Xeon), summing to 46 min.", "r²SCAN single point, 2 runs (45 atoms, 12 k-points): 7 to 8 s each on 16 vCPUs.", "r²SCAN DFPT permittivity and Born charges with their ground state (9 atoms, 75 k-points, further k-points of its own for the field's response): 16 s on 16 vCPUs (Intel Xeon).", "phono3py, harmonic phonons, after a fit of force constants to given forces (9 atoms, 990 q-points): 35 s on 16 vCPUs (AMD EPYC).", "phono3py, phonon Boltzmann transport by relaxation times with three-phonon scattering, after a fit of force constants to given forces (9 atoms, 990 q-points): 2.6 min on 16 vCPUs (AMD EPYC).", "Together these used 4.1 vCPU-hours."]}}